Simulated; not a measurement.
{"formula": "Zr2CrNiIr2Al2", "space_group": "P-4m2", "property": "Bader charges", "method": {"name": "r²SCAN, with Bader's analysis of the density", "program": "our DFT code", "known_error": "In our tests on over 100 crystals, our DFT code's and VASP's mean charges of an element differed by 0.01 e in the median, and by about 0.3 e at most, in perchlorates, where our DFT code's match a calculation with all the electrons."}, "notes": ["Sites are numbered by element in the order of the structure's list, and are given only where an element's atoms differ by 0.05 e or more.", "A Bader charge is not an oxidation state: in a salt it's usually smaller, and in an alloy it also counts how the atoms share the space.", "Our own script averages the atoms' charges, and gives any maximum of the density on a bond between two like atoms of a non-metal or metalloid to those atoms.", "Electrons between the atoms, as in an electride, count as an atom's unless the density has a maximum there.", "The values leave out spin–orbit coupling.", "The remaining notes are on the crystal's structure and ground state.", "r²SCAN puts the magnetic metals Cr, Fe and Co too low in energy beside many of their compounds, so one that has been made can seem unstable, most of all where that element is among its competing phases.", "r²SCAN can give a metal moments that are too large, or that the real one lacks, and can choose the wrong order."], "structure": {"cell": {"a": 4.316, "c": 6.685}, "sites": [["Zr", "2g", 0, 0.5, 0.2558], ["Cr", "1a", 0, 0, 0], ["Ni", "1c", 0.5, 0.5, 0.5], ["Ir", "1b", 0.5, 0.5, 0], ["Ir", "1d", 0, 0, 0.5], ["Al", "2g", 0, 0.5, 0.7415]], "relaxed_in": "r²SCAN", "starting_structure": "a calculated one from the Open Quantum Materials Database"}, "values": {"mean_charges_e": {"Zr": 1.58, "Cr": 0.24, "Ni": -0.62, "Ir": -2.87, "Al": 1.48}, "charges_of_unlike_sites_e": {"Ir1": -2.9, "Ir2": -2.83}, "mean_basin_volumes_Å3": {"Zr": 12.5, "Cr": 13.6, "Ni": 14.8, "Ir": 27.4, "Al": 8.2}}, "ground_state": {"method": "r²SCAN", "program": "our DFT code", "energy_above_hull_meV_per_atom": 62, "magnetic_order": "ferrimagnetic"}, "run_times": {"this_property": ["Our DFT code, r²SCAN single point with Bader charges (8 atoms, 640 k-points, spin-polarised): 2.7 min on 4 vCPUs (Intel Xeon)."]}}